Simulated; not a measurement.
{"formula": "CsHgUBr6", "space_group": "P-31c", "property": "orbital make-up of the electronic states", "method": {"name": "r²SCAN+U (U = 1 eV on uranium), with Löwdin's projections of the states", "program": "dft", "known_error": "We haven't tested it with a U on an f shell, and without a U another choice of orbitals often changes a share by 10 to 60% of itself, and typically moves a centre by 0.1 eV, or by 0.3 for an early metal's d and 0.7 for a metal's p."}, "notes": ["The DFT code projects the states on free atoms' orbitals, made orthogonal by Löwdin's method, and our own script averages over energy, so counts and shares are approximate.", "A shell's centre is the mean energy of the middle 80% of its filled states, over all its element's atoms, and its marks are the means around their 10% and 90% points. Its count includes its share of the bonds, so a formally empty shell has one too.", "Energies are from the valence-band top, and states are counted down to −12 eV, or −17 for Cs 5p, Hg 5d, U 6d and Br 4p. A shell may have gaps between its marks, so its centre is a mean and needn't be a level. Weight in a distant band can pull a mark far out, and the centre too.", "The U lowers the filled states of the shell that it acts on and raises the empty ones, so these figures depend on its size.", "In reality the 5f states of U are much changed by spin–orbit coupling and by correlation, which are left out, so their figures are only a rough guide.", "The shares of the highest filled and the lowest empty state are means over any states that are degenerate with them. Those within 0.3 eV can differ, since a flatter band nearby can outweigh that state.", "The empty d shell of Cs isn't projected on, so the other atoms' shares take in part of that weight.", "The d shell of U is wide enough to take in part of the neighbours' states, so its weight in the filled states can be too high.", "These states are calculated without spin–orbit coupling, which would split Br 4p, Cs 5p and Hg 5d.", "The remaining notes are on the crystal's structure and ground state.", "The ground state's moments on uranium are the spins alone, without the orbital moments that spin–orbit coupling brings. The real moments on uranium, and their order, may be quite different, or they may vanish.", "In our tests on UO₂, CeO₂ and CeF₃, the gap in r²SCAN+U was about 1 to 3 eV too narrow (against the measured gaps in Chen and Kaltsoyannis, J. Phys. Chem. C 126, 11426, 2022; Lukens et al., Chemical Science, 2023; and Itoh et al., Journal of Luminescence, 2009).", "With spin–orbit coupling a gap in r²SCAN+U is usually too narrow, so it needn't be nearer the real one than the gap without.", "r²SCAN+U can choose the wrong magnetic order, or give one to a crystal that really has none."], "caution": "Some of these results are doubtful; see the notes after them.", "structure": {"cell": {"a": 8.98, "c": 11.307}, "sites": [["Cs", "2c", "1/3", "2/3", 0.25], ["Hg", "2b", 0, 0, 0], ["U", "2d", "2/3", "1/3", 0.25], ["Br", "12i", 0.0905, 0.4168, 0.6132]], "relaxed_in": "r²SCAN+U (U = 1 eV on uranium)", "starting_structure": "a calculated one from the Alexandria database"}, "values": {"filled_shells": {"Cs 5p": {"electrons_per_atom": 6.0, "centre_eV": -7.88, "lower_mark_eV": -7.9, "upper_mark_eV": -7.9}, "Hg 5d": {"electrons_per_atom": 10.0, "centre_eV": -4.1, "lower_mark_eV": -4.2, "upper_mark_eV": -4.0}, "U 6d": {"electrons_per_atom": 2.5, "centre_eV": null, "lower_mark_eV": null, "upper_mark_eV": -2.6}, "U 5f": {"electrons_per_atom": 2.7, "centre_eV": -1.73, "lower_mark_eV": -2.3, "upper_mark_eV": -1.1}, "Br 4p": {"electrons_per_atom": 5.3, "centre_eV": -2.29, "lower_mark_eV": -3.4, "upper_mark_eV": -1.3}}, "shares_within_0.3_eV_of_the_valence_band_top_percent": {"Br 4p": 16, "U 5f": 7, "U 6d": 2, "the rest": 75}, "shares_within_0.3_eV_of_the_conduction_band_bottom_percent": {"U 5f": 70, "Br 4p": 26, "the rest": 4}, "shares_of_the_highest_filled_state_percent": {"Br 4p": 22, "U 5f": 11, "the rest": 67}, "shares_of_the_lowest_empty_state_percent": {"U 5f": 74, "Br 4p": 23, "the rest": 2}}, "ground_state": {"method": "r²SCAN+U", "program": "dft", "energy_above_hull_meV_per_atom": 132, "magnetic_order": "antiferromagnetic"}, "notes_on_the_results": {"notes": ["Part of U 6d lies far down, among the s bands, which pull its lower mark down to −14.6 eV, and can pull its centre too, which comes out at −4.79 eV, so neither is given as a value.", "The highest energy at which Cs 5p holds most of the states is −7.85 eV, and the next band begins 3.65 eV above that.", "The rest of the states lies in shells that aren't named, such as most elements' outer s, or in no orbital, as between the atoms. At the valence-band top it is so large that the named shells are a poor description. Most metals' empty p shells aren't projected on, so their neighbours' counts and shares take in part of that weight.", "The remaining notes are on the crystal's structure and ground state.", "The spins lie 7.7 Å or more apart and hardly couple, so they would be paramagnetic at all but the lowest temperatures.", "The electrons with a U may settle in several states, and this is the lowest that a search found in this cell.", "The ground state's band edges weren't searched for again with spin–orbit coupling, so its gap with that may be too wide."]}, "run_times": {"this_property": ["r²SCAN+U single point with density of states (36 atoms, 36 k-points, 140-point k-mesh for the density of states, spin-polarised): 9.0 min on 16 vCPUs (Intel Xeon)."]}}